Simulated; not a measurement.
{"formula": "CaY3Ag2", "space_group": "Pmc2_1", "property": "orbital make-up of the electronic states", "method": {"name": "r²SCAN, with Löwdin's projections of the states", "program": "our DFT code", "known_error": "In our tests on 61 crystals, our DFT code and VASP agreed within 0.05 eV on a centre and 1 point on a share nine times in ten, but another choice of orbitals often changes a share by 10 to 60% of itself, and typically moves a centre by 0.1 eV, or by 0.3 for an early metal's d and 0.7 for a metal's p."}, "notes": ["Our DFT code projects the states on free atoms' orbitals, made orthogonal by Löwdin's method, and our own script averages over energy, so counts and shares are approximate.", "A shell's centre is the mean energy of the middle 80% of its filled states, over all its element's atoms, and its marks are the means around their 10% and 90% points. Its count includes its share of the bonds, so a formally empty shell has one too.", "Energies are from the Fermi level, and states are counted down to −12 eV, or −17 for Y 4d. A shell may have gaps between its marks, so its centre is a mean and needn't be a level. Weight in a distant band can pull a mark far out, and the centre too.", "Densities of states are of both spins, and are converged to about 5%, except beside narrow peaks and in dips. Those at the Fermi level are averaged over about 0.1 eV, so beside a steep edge they take in its tail.", "The rest of the states lies in shells that aren't named, such as most elements' outer s, or in no orbital, as between the atoms. Most metals' empty p shells aren't projected on, so their neighbours' counts and shares take in part of that weight.", "The empty d shell of Ca is projected on for the shares, and not for the counts.", "The d shells of Ca and Y are wide enough to take in part of the neighbours' states, so their weight in the filled states and at the Fermi level can be too high."], "structure": {"cell": {"a": 5.047, "b": 9.074, "c": 7.298}, "sites": [["Ca", "2a", 0, 0.0717, 0], ["Y", "2a", 0, 0.3324, 0.372], ["Y", "2b", 0.5, 0.1778, 0.6679], ["Y", "2b", 0.5, 0.4313, 0.0418], ["Ag", "2a", 0, 0.3563, 0.7728], ["Ag", "2b", 0.5, 0.1498, 0.2683]], "relaxed_in": "r²SCAN", "starting_structure": "a calculated one from the Alexandria database"}, "values": {"filled_shells": {"Y 4d": {"electrons_per_atom": 2.2, "centre_eV": -1.2, "lower_mark_eV": -4.2, "upper_mark_eV": -0.2}, "Ag 4d": {"electrons_per_atom": 9.7, "centre_eV": -5.19, "lower_mark_eV": -5.3, "upper_mark_eV": -5.1}}, "states_at_the_fermi_level_per_eV_per_atom": 0.89, "mean_states_per_eV_per_atom_in_ranges_from_the_fermi_level": {"−1.5 to 0 eV": 0.72, "−0.3 to 0 eV": 0.92, "0 to 0.3 eV": 0.78, "0 to 1.5 eV": 1.0}, "shares_at_the_fermi_level_percent": {"Y 4d": 62, "Ca 3d": 13, "Ag 4d": 2, "the rest": 23}, "states_at_the_fermi_level_per_eV_per_atom_of_its_element": {"Ca 3d": 0.7, "Y 4d": 1.11, "Ag 4d": 0.052}}, "ground_state": {"method": "r²SCAN", "program": "our DFT code", "energy_above_hull_meV_per_atom": 25, "magnetic_order": "none"}, "notes_on_the_results": {"notes": ["Within 1.5 eV of the Fermi level the density of states, per eV and atom and averaged over about 0.1 eV, is highest (1.50) at +0.90 eV. Within 1.5 eV of the Fermi level it is lowest (0.37) at −1.05 eV."]}, "run_times": {"this_property": ["Our DFT code, r²SCAN single point with density of states, 2 runs (12 atoms, 140 k-points, 936-point k-mesh for the density of states): 50 to 82 s each on 16 vCPUs (AMD EPYC).", "Of these, the runs added for the analysis of the shells (methods run: r²SCAN) used 22 vCPU-minutes.", "Of these, the runs added for the analysis of the Fermi level (methods run: r²SCAN) used 13 vCPU-minutes.", "A calculation may also rest on runs that weren't added for it."]}}